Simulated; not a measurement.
{"formula": "Bi2MgIrO6", "space_group": "P2_1/c", "property": "band gap", "method": {"name": "HSE06, without phonons or spin–orbit coupling", "program": "dft", "known_error": "In our one test on a magnet of a 4d or 5d metal HSE06's gap was about 2 eV wider than the measured one, and in 44 magnetic insulators of 3d metals it missed by 0.7 eV on average."}, "notes": ["The least direct gap is taken within one spin.", "Spin–orbit coupling, which is left out, may narrow or close this gap.", "In our tests on 266 insulators with bismuth, it took 0.45 eV off the gap in the median, and up to 1.7.", "HSE06 with spin–orbit coupling isn't set up here for magnets.", "An atomic sphere holds only a third to three quarters of a 4d or 5d ion's spin.", "Coordinates of k are in the reciprocal axes of the conventional cell.", "The remaining notes are on the crystal's structure and ground state.", "Without a U, r²SCAN can turn an insulating oxide or halide with moments into a metal.", "The magnetic orders were compared without spin–orbit coupling, which is strong on Ir, and can change which is lowest.", "r²SCAN can give a metal moments that are too large, or that the real one lacks, and can choose the wrong order."], "caution": "Some of these results are doubtful; see the notes after them.", "values": {"band_gap_eV": 1.01, "gap_type": "indirect", "valence_top_at": "zone-boundary point k = (0.5, 0, 0)", "conduction_bottom_at": "zone-boundary point k = (0, 0, 0.5)", "least_direct_gap_eV": 1.08, "least_direct_gap_at": "zone-boundary point k = (0.5, 0, 0)", "band_gap_with_spin_orbit_eV": null, "sizes_of_the_largest_moments_within_atomic_spheres_μB": {"Ir": 0.5}}, "structure": {"cell": {"a": 5.568, "b": 5.721, "c": 9.481, "beta": 124.01}, "sites": [["Bi", "4e", 0.2314, 0.0654, 0.727], ["Mg", "2a", 0, 0, 0], ["Ir", "2d", 0.5, 0, 0.5], ["O", "4e", 0.1637, 0.0331, 0.2572], ["O", "4e", 0.2034, 0.6808, 0.0221], ["O", "4e", 0.3466, 0.2284, 0.0598]], "relaxed_in": "r²SCAN", "starting_structure": "a calculated one from the Alexandria database"}, "ground_state": {"method": "r²SCAN", "program": "dft", "energy_above_hull_meV_per_atom": 54, "band_gap_eV": 0.0, "band_gap_with_spin_orbit_eV": 0.0, "magnetic_order": "ferromagnetic", "kind_of_order_is_decided_in_this_method": false}, "notes_on_the_results": {"notes": ["Both edges belong to the minority spin.", "HSE06 can hold up moments and open a false gap in a compound of a 4d or 5d metal that is really a metal, as many ruthenates and molybdates are.", "The structure was relaxed as a metal's, since r²SCAN leaves it no gap.", "The remaining notes are on the crystal's structure and ground state.", "The magnetic order is undecided, since the lowest states are too close to rank with confidence.", "Spin–orbit coupling takes the ground state's density of states at the Fermi level from 0.10 to 0.20 per eV per atom."]}, "run_times": {"this_property": ["HSE06 single point with band energies, 2 runs (20 atoms, 60 k-points, spin-polarised): 1.7 min (bands at 10 k-points) and 1.8 min (bands at 5 k-points) on 16 vCPUs (AMD EPYC)."]}}